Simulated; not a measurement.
{"formula": "Rb2NaInSb2", "space_group": "Ibam", "property": "Bader charges", "method": {"name": "r²SCAN+rVV10, with Bader's analysis of the density", "program": "our DFT code", "known_error": "In our tests on over 100 crystals, our DFT code's and VASP's mean charges of an element differed by 0.01 e in the median, and by about 0.3 e at most, in perchlorates, where our DFT code's match a calculation with all the electrons."}, "notes": ["A Bader charge is not an oxidation state: in a salt it's usually smaller, and in an alloy it also counts how the atoms share the space.", "Our own script averages the atoms' charges, and gives any maximum of the density on a bond between two like atoms of a non-metal or metalloid to those atoms.", "The values leave out spin–orbit coupling.", "The remaining notes are on the crystal's structure and ground state.", "Without spin–orbit coupling, a narrow gap in r²SCAN+rVV10 of a compound of Sb, Te, Hg or Tl can be too wide as well as too narrow.", "With spin–orbit coupling a gap in r²SCAN+rVV10 is usually too narrow, so it needn't be nearer the real one than the gap without."], "structure": {"cell": {"a": 7.223, "b": 16.509, "c": 7.247}, "sites": [["Rb", "8j", 0.2365, 0.171, 0], ["Na", "4a", 0, 0, 0.25], ["In", "4b", 0.5, 0, 0.25], ["Sb", "8j", 0.2201, 0.4003, 0]], "relaxed_in": "r²SCAN+rVV10", "starting_structure": "a calculated one, made by putting other elements into a structure from the Materials Project or the Crystallography Open Database and relaxing it with the learned potential PET-OMat"}, "values": {"mean_charges_e": {"Rb": 0.74, "Na": 0.79, "In": 0.4, "Sb": -1.33}, "mean_basin_volumes_Å3": {"Rb": 32.6, "Na": 10.7, "In": 25.7, "Sb": 56.9}}, "ground_state": {"method": "r²SCAN+rVV10", "program": "our DFT code", "energy_above_hull_meV_per_atom": 0, "magnetic_order": "none"}, "run_times": {"this_property": ["Our DFT code, r²SCAN+rVV10 single point with Bader charges (12 atoms, 96 k-points): 64 s on 4 vCPUs (Intel Xeon)."]}}